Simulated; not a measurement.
{"formula": "Y6Pt2Al", "space_group": "Immm", "property": "orbital make-up of the electronic states", "method": {"name": "r²SCAN, with Löwdin's projections of the states", "program": "our DFT code", "known_error": "In our tests on 61 crystals, our DFT code and VASP agreed within 0.05 eV on a centre and 1 point on a share nine times in ten, but another choice of orbitals often changes a share by 10 to 60% of itself, and typically moves a centre by 0.1 eV, or by 0.3 for an early metal's d and 0.7 for a metal's p."}, "notes": ["Our DFT code projects the states on free atoms' orbitals, made orthogonal by Löwdin's method, and our own script averages over energy, so counts and shares are approximate.", "A shell's centre is the mean energy of the middle 80% of its filled states, over all its element's atoms, and its marks are the means around their 10% and 90% points. Its count includes its share of the bonds, so a formally empty shell has one too.", "Energies are from the Fermi level, and states are counted down to −12 eV, or −17 for Y 4d and Al 3p. A shell may have gaps between its marks, so its centre is a mean and needn't be a level. Weight in a distant band can pull a mark far out, and the centre too.", "Densities of states are of both spins, and are converged to about 5%, except beside narrow peaks and in dips. Those at the Fermi level are averaged over about 0.1 eV, so beside a steep edge they take in its tail.", "The rest of the states lies in shells that aren't named, such as most elements' outer s, or in no orbital, as between the atoms. Most metals' empty p shells aren't projected on, so their neighbours' counts and shares take in part of that weight.", "The d shell of Y is wide enough to take in part of the neighbours' states, so its weight in the filled states and at the Fermi level can be too high.", "These states are calculated without spin–orbit coupling, which would split Pt 5d."], "values": {"filled_shells": {"Y 4d": {"electrons_per_atom": 2.0, "centre_eV": -1.75, "lower_mark_eV": -4.5, "upper_mark_eV": -0.2}, "Pt 5d": {"electrons_per_atom": 8.9, "centre_eV": -3.85, "lower_mark_eV": -4.5, "upper_mark_eV": -2.8}, "Al 3p": {"electrons_per_atom": 2.6, "centre_eV": -1.69, "lower_mark_eV": -3.5, "upper_mark_eV": -0.6}}, "states_at_the_fermi_level_per_eV_per_atom": 0.74, "mean_states_per_eV_per_atom_in_ranges_from_the_fermi_level": {"−1.5 to 0 eV": 0.75, "−0.3 to 0 eV": 0.9, "0 to 0.3 eV": 0.68, "0 to 1.5 eV": 1.08}, "shares_at_the_fermi_level_percent": {"Y 4d": 75, "Al 3p": 4, "Pt 5d": 3, "the rest": 18}, "states_at_the_fermi_level_per_eV_per_atom_of_its_element": {"Y 4d": 0.83, "Pt 5d": 0.11, "Al 3p": 0.24}}, "structure": {"cell": {"a": 9.419, "b": 9.682, "c": 10.41}, "sites": [["Y", "8l", 0, 0.3045, 0.2356], ["Y", "8m", 0.1967, 0, 0.1683], ["Y", "8n", 0.2887, 0.3203, 0], ["Pt", "4g", 0, 0.1656, 0], ["Pt", "4i", 0, 0, 0.3647], ["Al", "2b", 0, 0.5, 0.5], ["Al", "2d", 0.5, 0, 0.5]], "relaxed_in": "r²SCAN", "starting_structure": "a calculated one from the Alexandria database"}, "ground_state": {"method": "r²SCAN", "program": "our DFT code", "energy_above_hull_meV_per_atom": 23, "magnetic_order": "none"}, "notes_on_the_results": {"notes": ["Within 1.5 eV of the Fermi level the density of states, per eV and atom and averaged over about 0.1 eV, is highest (1.58) at +1.05 eV. Within 1.5 eV of the Fermi level it is lowest (0.42) at the lower end of that range."]}, "run_times": {"this_property": ["Our DFT code, r²SCAN single point with density of states (18 atoms, 6×6×6 k-mesh, 10×10×10 k-mesh for the density of states): 1.9 min on 16 vCPUs (Intel Xeon)."]}}